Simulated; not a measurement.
{"formula": "ZrPd4Zn2In", "space_group": "P4/mmm", "property": "electric field gradients and quadrupole couplings", "method": {"name": "r²SCAN", "program": "our DFT code", "known_error": "In our tests on 74 crystals, 83 quadrupole couplings of various elements lay typically 10% from the measured ones, and within 25% four times in five, though small ones can be far off."}, "notes": ["The gradients are for atoms at rest. Vzz is the tensor's principal value of largest size. A coupling is the size of eQVzz/h, for the isotope's tabulated quadrupole moment Q (Stone, IAEA, INDC(NDS)-0833, 2021). A site's number counts its element's sites in the structure's order.", "Spin–orbit coupling is left out, which can move the gradients at and beside In. In our tests it moved some heavy elements' by next to nothing, and Bi's in Bi₂Se₃ by over half.", "The gradient at Pd is what is left of large parts that cancel. In our repeats of gradients over 0.3 × 10²¹ V/m² that passed our other checks, our DFT code's and VASP's sizes differed by over a quarter at 3 of 36 sites of Pd and 12 of 55 of Pt."], "caution": "Some of these results are doubtful; see the notes after them.", "structure": {"cell": {"a": 4.613, "c": 6.025}, "sites": [["Zr", "1a", 0, 0, 0], ["Pd", "4i", 0, 0.5, 0.2543], ["Zn", "1b", 0, 0, 0.5], ["Zn", "1c", 0.5, 0.5, 0], ["In", "1d", 0.5, 0.5, 0.5]], "relaxed_in": "r²SCAN", "starting_structure": "a calculated one from the Open Quantum Materials Database"}, "values": {"sites": {"Zr": {"Vzz_1e21_V_per_m2": 4.56, "asymmetry": 0.0, "isotope": "91Zr", "quadrupole_coupling_size_MHz": 19.4, "highest_NQR_line_MHz": 5.82}, "Pd": {"Vzz_1e21_V_per_m2": 7.18, "asymmetry": 0.0, "isotope": "105Pd", "quadrupole_coupling_size_MHz": 115, "highest_NQR_line_MHz": 34.4}, "Zn1": {"Vzz_1e21_V_per_m2": 1.31, "asymmetry": 0.0, "isotope": "67Zn", "quadrupole_coupling_size_MHz": 3.88, "highest_NQR_line_MHz": 1.16}, "Zn2": {"Vzz_1e21_V_per_m2": 3.12, "asymmetry": 0.0, "isotope": "67Zn", "quadrupole_coupling_size_MHz": 9.2, "highest_NQR_line_MHz": 2.76}, "In": {"Vzz_1e21_V_per_m2": 2.41, "asymmetry": 0.0, "Vzz_axis": "along c (towards a neighbouring Zn)", "isotope": "115In", "quadrupole_coupling_size_MHz": 45.0, "highest_NQR_line_MHz": 7.49}}}, "ground_state": {"method": "r²SCAN", "program": "our DFT code", "energy_above_hull_meV_per_atom": 75, "magnetic_order": "none"}, "notes_on_the_results": {"notes": ["At In, a coarser mesh of k-points changes the gradient by 5%.", "By Löwdin's projections, In's p orbital along the axis of Vzz holds 0.87 electrons, and the two across it 0.92 each on average. These counts move charge from anions to cations, so they compare only between sites with like neighbours, and to about 0.03 electron. In our tests an imbalance of under 0.2 electron followed the gradient poorly.", "At Zr, Pd, Zn1 and Zn2, a coarser mesh of k-points may change the gradient by up to a quarter, or by 0.04 × 10²¹ V/m² where it is small."]}, "run_times": {"this_property": ["Our DFT code, r²SCAN single point with electric field gradients (8 atoms, 3,042 k-points): 14 s on 16 vCPUs (AMD EPYC).", "Our DFT code, r²SCAN single point with electric field gradients (8 atoms, 1,372 k-points): 29 s on 4 vCPUs (AMD EPYC).", "Our DFT code, r²SCAN single point (8 atoms, 720 k-points): 25 s on 4 vCPUs (AMD EPYC).", "Together these used 7.3 vCPU-minutes."]}}